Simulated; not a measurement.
{"fragment": "Rh(MeCp)(chd)", "formula": "RhC12H15", "covered_by": "O*, 14 in the cell, or 7.9 a nm²", "abbreviations": {"MeCp": "methylcyclopentadienyl, C6H7", "chd": "1,3-cyclohexadiene, C6H8"}, "face": "Rh(211)", "about": "Part of a network of reactions for the thermal atomic layer deposition of Rh on itself. The slab was cut from the crystal at rev-vdW-DF2's lattice (a = 3.811 Å), and is 8.4 Å thick, with its lowest 50% of atoms held. It has (111) terraces three atoms wide, between (100) steps. In rev-vdW-DF2's tests of this slab with Cl, CO and an adatom, a finer k-mesh than the energies' moved an energy of adsorption by up to 0.02 eV (1.3%), a wider cell (where the site was the same) by 0.006 eV (0.4%), and more held layers by 0.03 eV (1.7%), where the percentages are of those energies' mean size. The clean slab has no moment in rev-vdW-DF2, but r²SCAN+rVV10 has a magnetic state that is 2 meV an atom lower, which isn't used.", "method": "Plane-wave PAW DFT in our DFT code. rev-vdW-DF2 made the structures and vibrations, from starts that learned potentials proposed, and r²SCAN+rVV10, optB88-vdW and RPBE are single points on those structures. optB88-vdW is close kin to rev-vdW-DF2, so their agreement shows little. RPBE has no dispersion, so it binds large fragments too weakly, to the slab and to each other. A star marks what is adsorbed. Energies are electronic, with no zero-point energy unless they say so. PET-MAD ran with D3 dispersion. The slab is Rh120, with its lowest 60 atoms held, in a cell of 1.78 nm² by 27.5 Å, with a dipole correction. Its k-mesh is 2×2 shifted for structures and 2×2 shifted for energies, which are extrapolated from a Gaussian smearing of 0.2 eV. Each energy had a search for lower electronic states. rev-vdW-DF2's also tested for a magnet, and the other methods have spin only where it found one. In a bond or a structure the slab's atoms are marked (s) and the layer's (l), and z is from the slab's highest atom under the layer alone. Atoms count as bonded within 1.22 times the sum of their covalent radii plus 0.1 Å, and hollows of different stacking aren't told apart. Wavenumbers are with the slab held still, so by the reduced mass the stretch of a bond to one of its atoms is too low, by up to about half where that atom is much the lighter. The layer is held still too, so the stretch of a heavy atom's bond to one of its light atoms can be several times too low. The layer's copies are spectators, and whatever the equation names is added to them. Every structure has that same count, which stay whole on the slab but are arranged anew, and its energy is taken against the layer alone, as its own search arranged it, which needn't be the lowest way. What is added can squeeze the spectators into the rest of a small cell, which can cost more than on a wide face at this coverage. Only a metal atom that is added, bare or in a complex, may bond to spectators, and not if one of its ligands is their like. Any other bond to one counts as another species, and so as another step. Whether such a layer would form, or last at a process's temperature, isn't tested here.", "the_layer_alone_in_rev-vdW-DF2": {"copies_by_their_bonds": {"O to 3 Rh": 13, "O to 2 Rh": 1}}, "known_errors": ["Against 9 binding energies of H, O and small molecules on Ru, Rh and Ir, derived from measurements, the mean absolute error was 0.33 eV (29% of the mean size) in rev-vdW-DF2, 0.49 (43%) in r²SCAN+rVV10, 0.33 (29%) in optB88-vdW and 0.29 (25%) in RPBE. In rev-vdW-DF2, all of them were too strong. RPBE's error is mostly that of NH₃ and two alkanes, which it binds too weakly or not at all. In rev-vdW-DF2, 7 differences between them of over 0.2 eV (0.61 on average) were 25% off, and 100% had the right sign. So rev-vdW-DF2 missed our pass mark (0.2 eV and 25%, with differences under 50% off and 85% right in sign). Trends between faces are barely tested. No measured case had a halogen, a precursor or a large ligand, or was on Mo or a compound.", "In all 26 whole reactions that were checked against tabulated enthalpies (of metal halides, carbonyls and RuO₄), all four methods put the way from the gaseous precursor to the film too far uphill, by a mean 1.6 to 1.9 eV a molecule (47% to 57% of the mean size). Their spread doesn't show this error, and how it's shared among the steps is unknown.", "That check is of clean faces. Among spectators only two values were checked, water's binding among O on Ru and CO's barrier to burning among O on Rh (with 0.44 of a layer, against the measured 0.5), and the mean absolute error was 0.18 eV (20% of the mean size) in rev-vdW-DF2, 0.33 (37%) in r²SCAN+rVV10, 0.18 (21%) in optB88-vdW and 0.27 (30%) in RPBE. These are too few for a pass.", "A lower arrangement may exist. A fragment that is no step's reactant has seldom had such a start.", "Of 161 random states and tops on covered faces, a search twice as long from another seed found one lower by over 0.1 eV for 29 (18%), by 1.12 eV at most, and only a higher one for 25. It found one for 1 of the 2 that had none.", "In 14 random cases with no spin in the narrower cells, VASP's r²SCAN+rVV10 gave the saddles' heights over their two ends within 0.008 eV of this program's on average (1.0% of their mean size), and 0.04 eV at worst."], "search": "The learned potential PET-MAD relaxed 112 starts, and then 96 changes to the lowest. The starts brought the free molecule down onto the layer or into a hole in it, or took its poses from the clean face, so a lower form may lie behind a barrier. One more had DFT's state on the clean face, held while the spectators settled. Another learned potential relaxed the lowest again. DFT relaxed 6 of the proposed structures.", "reaction": "Rh(MeCp)(chd)(g) → Rh(MeCp)(chd)*", "its_energy_eV": {"covered": {"rev-vdW-DF2": -1.74, "r²SCAN+rVV10": -2.44, "optB88-vdW": -1.74, "RPBE": 1.67, "range": "4.11 eV, 217% of their mean size (0.70 eV without RPBE)", "signs": "differ, but only by RPBE's"}, "clean": {"rev-vdW-DF2": -3.31, "r²SCAN+rVV10": -3.96, "optB88-vdW": -3.23, "RPBE": 0.03}}, "rise_from_the_clean_face_eV": {"rev-vdW-DF2": 1.57, "r²SCAN+rVV10": 1.51, "optB88-vdW": 1.49, "RPBE": 1.64, "range": "0.15 eV, 10% of their mean size (0.08 eV without RPBE)", "signs": "agree"}, "entrance": "PET-MAD pressed the molecule through the layer onto the slab and lifted it off in several ways, and DFT relaxed only the highest point of the lowest one or two, with the height of its centre held and springs that keep its bonds from stretching far, which can raise it. A point whose layer then moved by over 0.8 Å is passed over, so the easiest way in may be lower. It lay 3.1 Å from the slab, and at -0.57 eV against the free molecule in rev-vdW-DF2. So no clear barrier over the gas was seen, but the potential may hide one further in.", "in_rev-vdW-DF2": {"bonded": "Rh to 5 Rh; C to 1 Rh (×6)", "bonded_on_the_clean_face": "Rh to 5 Rh; C to 1 Rh (×5)", "bonds_to_the_slab_Å": {"Rh1–Rh(s)": [2.6, 2.7, 2.7, 2.75, 2.79], "C9–Rh(s)": [2.14], "C11–Rh(s)": [2.29], "C13–Rh(s)": [2.17], "C15–Rh(s)": [2.13], "C17–Rh(s)": [2.26], "C19–Rh(s)": [2.2]}, "own_bonds_Å": {"Rh1–C6": 2.23, "C2–C6": 1.51, "Rh1–C7": 2.25, "C6–C7": 1.44, "C7–C9": 1.5, "C9–C11": 1.48, "C6–C13": 1.48, "C11–C13": 1.43, "C15–C17": 1.45, "C17–C19": 1.41, "C19–C21": 1.5, "Rh1–C24": 2.49, "C21–C24": 1.54, "Rh1–H25": 1.99, "C24–H25": 1.17, "Rh1–C27": 2.13, "C15–C27": 1.46, "C24–C27": 1.5}, "bader_charge_e": 0.26, "bader_charges_e": {"Rh1": 0.23, "C2": 0.03, "C6": -0.06, "C7": -0.09, "C9": -0.07, "C11": -0.09, "C13": -0.09, "C15": -0.08, "C17": -0.07, "C19": -0.07, "C21": 0.04, "C24": -0.01, "C27": -0.07}, "work_function_eV": {"the_layer_alone": 5.82, "with_it": 4.86}, "wavenumbers_cm-1": "69 91 103 124 135 147 159 166 174 213 218 239 248 278 312 315 318 371 388 438 514 533 560 575 588 622 717 754 800 804 814 819 841 855 866 890 897 908 920 936 938 944 974 997 1006 1022 1054 1088 1122 1131 1168 1179 1202 1209 1225 1259 1267 1299 1315 1336 1348 1359 1375 1378 1381 1405 1436 1446 1454 2279 2915 2918 2924 2956 2977 3007 3016 3020 3023 3044 3045 3056 3068 3081", "to_the_nearest_spectators_Å": ["H22–O(l) 2.35", "H12–O(l) 2.39", "H25–O(l) 2.53"], "structure_Å": "Rh1 0.00 0.00 0.66; C2 1.76 -0.44 3.23; H3 2.48 0.35 2.95; H4 2.30 -1.14 3.89; H5 0.95 -0.01 3.82; C6 1.28 -1.21 2.02; C7 0.02 -1.89 1.88; H8 -0.79 -1.78 2.60; C9 0.26 -3.27 1.33; H10 0.02 -4.03 2.10; C11 1.71 -3.30 1.00; H12 2.23 -4.25 1.09; C13 2.31 -2.07 1.38; H14 3.33 -2.03 1.79; C15 -2.47 1.15 1.90; H16 -3.21 0.41 2.22; C17 -2.92 2.53 1.91; H18 -3.97 2.71 2.16; C19 -2.01 3.61 1.92; H20 -2.38 4.57 2.27; C21 -0.53 3.40 2.06; H22 0.01 3.90 1.24; H23 -0.21 3.96 2.96; C24 -0.05 1.94 2.22; H25 0.68 1.75 1.33; H26 0.63 1.87 3.07; C27 -1.09 0.86 2.27; H28 -0.99 0.15 3.10; Rh(s) -0.31 1.44 -1.71; Rh(s) 0.22 -1.20 -1.75; Rh(s) 2.03 0.52 -1.03; Rh(s) -2.41 1.00 -0.22; Rh(s) -1.88 -1.55 -0.26; Rh(s) -1.14 -4.11 -0.06; Rh(s) 2.57 -2.12 -0.77; Rh(s) -2.90 3.59 -0.09; O(l) -0.82 5.48 -0.29; O(l) 3.85 -5.89 0.44; O(l) 2.53 3.37 0.79"}, "notes": ["Rh(MeCp)(chd)* is bound differently on the clean face (Rh to 5 Rh; C to 1 Rh (×5)), so the two faces' values are of unlike states."], "doubts": ["Some of these results are doubtful; see the notes after them."], "notes_on_the_results": {"doubts": ["Rh(MeCp)(chd)* on the clean face has a ring that lies on the slab, and holds its Rh by only one carbon, so it's well on the way to splitting."]}, "run_times": ["a search for a fragment's layers with the learned potential PET-MAD (160 atoms): 5,590 s on 16 vCPUs (Intel Xeon).", "anneals by molecular dynamics, and relaxations with a learned potential, and not DFT (134 atoms): 45 s on one shared H100.", "relaxations with a learned potential, and not DFT, 2 runs (134 to 162 atoms): 1 to 2 s each on one shared H100.", "rev-vdW-DF2 relaxation of a slab in our DFT code, 11 runs (134 to 162 atoms): 180 to 3,392 s each on 16 vCPUs (AMD EPYC, AMD EPYC 9755, Intel Xeon).", "rev-vdW-DF2 single point on a slab in our DFT code, with a search for lower electronic states, 7 runs (134 to 162 atoms): 84 to 1,323 s each on 16 vCPUs (AMD EPYC, AMD EPYC 9755, Intel Xeon).", "a search for a fragment's poses with the learned potential PET-MAD (148 atoms): 2,821 s on 16 vCPUs (AMD EPYC).", "a search for a fragment's poses among spectators with the learned potential PET-MAD (162 atoms): 3,549 s on 16 vCPUs (Intel Xeon).", "a search for spectators' places around a held fragment with the learned potential PET-MAD (162 atoms): 669 s on 16 vCPUs (Intel Xeon).", "r²SCAN+rVV10 single point on a slab in our DFT code, with a search for lower electronic states, 4 runs (134 to 162 atoms): 428 to 945 s each on 16 vCPUs (AMD EPYC, Intel Xeon, Intel Xeon 6975P-C).", "optB88-vdW single point on a slab in our DFT code, with a search for lower electronic states, 4 runs (134 to 162 atoms): 98 to 388 s each on 16 vCPUs (AMD EPYC, AMD EPYC 9755, Intel Xeon).", "RPBE single point on a slab in our DFT code, with a search for lower electronic states, 4 runs (134 to 162 atoms): 69 to 373 s each on 16 vCPUs (AMD EPYC, AMD EPYC 9755, Intel Xeon).", "rev-vdW-DF2 force constants of an adsorbate by finite differences in our DFT code, 5 runs (162 atoms): 2,037 to 4,434 s each on 16 vCPUs (AMD EPYC, AMD EPYC 9755, Intel Xeon 6975P-C).", "rev-vdW-DF2 relaxation with a molecule's height held in our DFT code, with the learned potential PET-MAD choosing the steps, 2 runs (162 atoms): 824 to 1,655 s each on 16 vCPUs (AMD EPYC)."]}